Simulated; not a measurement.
{"formula": "Ra2LaMoO6", "space_group": "C2/m", "property": "relaxed structure and formation energy", "method": {"name": "r²SCAN+U (U = 2.7 eV on Mo)", "program": "dft", "known_error": "On oxides and halides with a U in our tests, it missed measured formation enthalpies by 0.03 eV per atom and volumes by 1% on average."}, "notes": ["A learned potential took the relaxation's first steps, and DFT finished it. No distortion of lower symmetry was looked for, except any that an order of spins or orbitals brings, so the crystal may be unstable against one.", "The values with spin–orbit coupling rest on a further run, with no atom moved and the spins started along c. All the others leave it out.", "The hull is built from a list of measured and predicted phases of these elements, in the same method. Most of those were relaxed by a learned potential and then loosely by DFT, which in a few left the potential's cell as it was.", "The energies of the metals with a U, and of O₂, F₂ and Cl₂, each have a shift that is fitted to measured formation enthalpies.", "A label such as O1 counts that element's sites, in the structure's order.", "The formation energy is relative to bcc Ra, double hcp La, Mo's fitted energy and O₂'s fitted energy.", "Nearly all the compounds of Ra from which the hull is built are copies of like elements' compounds, so a missing competing phase is likelier than usual.", "Radium has no stable isotope, so this crystal is radioactive.", "Its gap is called direct or indirect in the zone of the magnetic cell, which is twice as large as the crystal's primitive cell and folds its bands.", "The gap in r²SCAN+U may be too narrow, but a U on Mo or W can also open a gap in a crystal that is really a metal.", "r²SCAN+U can choose the wrong magnetic order, or give one to a crystal that really has none.", "A U can give moments to a compound with one d electron that really has none, as it does the metal SrVO₃, and VO₂, whose ions really pair."], "caution": "Some of these results are doubtful; see the notes after them.", "values": {"formation_energy_eV_per_atom": -2.937, "energy_above_hull_meV_per_atom": 0, "band_gap_eV": 0.96, "gap_is_direct": false, "least_direct_gap_eV": 0.99, "density_g_per_cm3": 7.86, "volume_Å3_per_atom": 16.53, "magnetic_order": "antiferromagnetic", "kind_of_order_is_decided_in_this_method": true, "net_moment_μB_per_formula_unit": 0.0, "formation_energy_with_spin_orbit_eV_per_atom": -2.935, "band_gap_with_spin_orbit_eV": 0.96, "dimensions_of_bonding": 3, "is_polar": false, "nearest_neighbours_Å": {"Mo–O": 1.91, "La–O": 2.37, "Ra–O": 2.92}, "neighbours": {"Ra": "12 O at 2.92 to 3.26 Å [RaO₁₂ cuboctahedron]", "La": "6 O (4 at 2.37 and 2 at 2.41 Å) [LaO₆ octahedron]", "Mo": "6 O (2 at 1.91 and 4 at 2.03 Å) [MoO₆ octahedron]", "O1": "1 Mo at 2.03 Å, 1 La at 2.37 Å and 4 Ra at 3.07 Å", "O2": "1 Mo at 1.91 Å, 1 La at 2.41 Å and 4 Ra (2 at 2.96 and 2 at 3.26 Å)", "O3": "1 Mo at 2.03 Å, 1 La at 2.37 Å and 4 Ra (2 at 2.92 and 2 at 3.25 Å)"}, "shortest_distances_of_other_pairs_Å": {"Ra–Mo": 3.77, "Ra–La": 3.77}, "lowest_mixture_of_other_formulas": [{"formula": "RaLa2O4", "space_group": "Pnma", "share_of_atoms": 0.35, "formation_energy_eV_per_atom": -3.459, "structure_is_by_analogy": true}, {"formula": "Ra3Mo2O9", "space_group": "R-3c", "share_of_atoms": 0.35, "formation_energy_eV_per_atom": -2.663, "structure_is_by_analogy": true}, {"formula": "Ra3Mo2O7", "space_group": "Ccce", "share_of_atoms": 0.3, "formation_energy_eV_per_atom": -2.591, "structure_is_by_analogy": true}], "energy_above_that_mixture_meV_per_atom": -17}, "structure": {"cell": {"a": 8.609, "b": 8.79, "c": 6.129, "beta": 134.53}, "sites": [["Ra", "4g", 0, 0.2512, 0], ["La", "2c", 0, 0, 0.5], ["Mo", "2d", 0, 0.5, 0.5], ["O", "4h", 0, 0.2693, 0.5], ["O", "4i", 0.2537, 0, 0.4489], ["O", "4i", 0.2955, 0, 0.0392]], "relaxed_in": "r²SCAN+U (U = 2.7 eV on Mo)", "before_relaxation": {"source": "a guess, made by putting other elements into another crystal's structure, with its cell estimated from like compounds, by learned potentials and a fit to DFT's volumes", "space_group": "P-1", "cell": {"a": 6.139, "b": 6.145, "c": 6.147, "alpha": 119.8, "beta": 90.22, "gamma": 119.47}, "sites": [["Ra", "2i", 0.2516, 0.4995, 0.7494], ["La", "1a", 0, 0, 0], ["Mo", "1f", 0.5, 0, 0.5], ["O", "2i", 0.2447, 0.9848, 0.2841], ["O", "2i", 0.2795, 0.5442, 0.2823], ["O", "2i", 0.2939, 0.0057, 0.7501]]}}, "notes_on_the_results": {"notes": ["The crystal's relaxation began in space group P-1 with 10 atoms in the primitive cell, and ended within 0.03 Å of the higher symmetry of space group C2/m.", "Through its 12 O, Ra shares faces with 6 Ra, 4 La and 4 Mo, and corners with 12 Ra. Through its 6 O, La shares faces with 8 Ra, and corners with 6 Mo. Through its 6 O, Mo shares faces with 8 Ra, and corners with 6 La.", "Another structure of this formula, one built by analogy with a form of Ba₂GdMoO₆, in space group P-1, is level with the crystal, and has nearly the same volume.", "The relaxed crystal is itself among the listed phases, one built by analogy with a form of Ba₂LaMoO₆.", "Occupations of the d shells' natural orbitals, out of 1 for each spin, with U = 2.7 eV on Mo: Mo, majority 0.97, 0.41, 0.38, 0.33 × 2 and minority 0.39, 0.38, 0.28 × 2, 0.23.", "The electrons with a U may settle in several states, and this is the lowest that a search found in this cell."]}, "run_times": {"relaxation_and_ground_state": ["The learned potential PET-MAD, first guess at the structure, which DFT may not use (10 atoms): 11 s on 4 vCPUs (AMD EPYC).", "r²SCAN+U single point, 6 runs: from 23 s (10 atoms, 4×4×4 k-mesh, light settings) to 1.7 min (10 atoms, 60 k-points, spin-polarised) on 4 vCPUs (Intel Xeon), summing to 6.3 min.", "r²SCAN+U single point, 6 runs (spin-polarised): from 18 s (20 atoms, 32 k-points, light settings) to 63 s (10 atoms, 6×6×6 k-mesh) on 16 vCPUs (Intel Xeon), summing to 3.6 min.", "r²SCAN+U search for the lowest filling of the orbitals, 2 runs (spin-polarised, light settings): 58 s (20 atoms, 8 k-points) and 2.5 min (10 atoms, 3×3×3 k-mesh) on 4 vCPUs (Intel Xeon).", "r²SCAN+U relaxation, 5 runs (spin-polarised): from 70 s (10 atoms, 6×6×6 k-mesh, 2 steps) to 11 min (10 atoms, 5×5×5 k-mesh, 21 steps) on 16 vCPUs (Intel Xeon), summing to 33 min.", "r²SCAN+U single point with band energies, 4 runs (20 atoms, spin-polarised): from 63 s (36 k-points, bands at 12 k-points) to 3.7 min (108 k-points, bands at 225 k-points) on 16 vCPUs (Intel Xeon), summing to 7.1 min.", "r²SCAN+U+SOC single point with band energies (20 atoms, 36 k-points, bands at 12 k-points): 6.4 min on 16 vCPUs (Intel Xeon).", "Together these used 14 vCPU-hours."]}}